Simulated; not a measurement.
{"formula": "V2Rh", "space_group": "C2/m", "property": "relaxed structure and formation energy", "method": {"name": "r²SCAN", "program": "dft", "known_error": "On magnetic metals in our tests, it missed measured formation enthalpies by 0.08 eV per atom and volumes by 2% on average. Its competing phases and elements may have used any of our builds. Put on one zero, their energies agreed within 0.13 meV per atom in nine of ten, but about one magnetic run in fifty ended in another state."}, "notes": ["A learned potential took the relaxation's first steps, and DFT finished it. No distortion of lower symmetry was looked for, except any that an order of spins or orbitals brings, so the crystal may be unstable against one.", "The hull is built from a list of measured and predicted phases of these elements, in the same method. Most of those were relaxed by a learned potential and then loosely by DFT, which in a few left the potential's cell as it was.", "In our tests the cohesive energies of 22 transition metals missed by 0.4 eV per atom on average, and a compound carries its elements' errors in proportion.", "The states at the Fermi level are averaged over about 0.1 eV.", "A label such as V1 counts that element's sites, in the structure's order.", "The formation energy is relative to bcc V and fcc Rh.", "Our list of phases has no other structure of this formula, so none was compared."], "caution": "Some of these results are doubtful; see the notes after them.", "structure": {"cell": {"a": 9.579, "b": 2.997, "c": 6, "beta": 109.24}, "sites": [["V", "2a", 0, 0, 0], ["V", "2c", 0, 0, 0.5], ["V", "4i", 0.3346, 0, 0.174], ["Rh", "4i", 0.3439, 0, 0.6902]], "relaxed_in": "r²SCAN", "before_relaxation": {"source": "a calculated one from the Alexandria database", "space_group": "C2/m", "cell": {"a": 9.53, "b": 3.002, "c": 6.029, "beta": 108.13}, "sites": [["V", "2a", 0, 0, 0], ["V", "2c", 0, 0, 0.5], ["V", "4i", 0.3374, 0, 0.1712], ["Rh", "4i", 0.3419, 0, 0.6884]]}}, "values": {"formation_energy_eV_per_atom": -0.304, "energy_above_hull_meV_per_atom": 87, "cohesive_energy_eV_per_atom": 5.23, "band_gap_eV": 0.0, "states_at_fermi_level_per_eV_per_atom": 0.81, "unenhanced_sommerfeld_coefficient_mJ_per_K2_per_mol_of_atoms": 1.91, "density_g_per_cm3": 8.36, "volume_Å3_per_atom": 13.55, "magnetic_order": "antiferromagnetic", "kind_of_order_is_decided_in_this_method": true, "net_moment_μB_per_formula_unit": 0.0, "dimensions_of_bonding": 3, "is_polar": false, "nearest_neighbours_Å": {"V–Rh": 2.47, "V–V": 2.56}, "neighbours": {"V1": "4 Rh at 2.47 Å and 10 V (4 at 2.63, 4 at 3.00 and 2 at 3.03 Å)", "V2": "8 V (4 at 2.56 and 4 at 3.00 Å) and 6 Rh (4 at 2.63 and 2 at 3.11 Å)", "V3": "9 V (6 at 2.56 to 2.65 and 3 at 3.00 to 3.03 Å) and 5 Rh (2 at 2.60 and 3 at 2.91 to 3.07 Å)", "Rh": "10 V at 2.47 to 3.11 Å and 4 Rh (2 at 2.83 and 2 at 3.00 Å)"}, "lowest_mixture_of_other_formulas": [{"formula": "V3Rh", "space_group": "Pm-3n", "share_of_atoms": 0.667, "formation_energy_eV_per_atom": -0.365, "structure_is_from": "the Materials Project"}, {"formula": "VRh", "space_group": "Cmmm", "share_of_atoms": 0.333, "formation_energy_eV_per_atom": -0.442, "structure_is_from": "the Materials Project"}], "energy_above_that_mixture_meV_per_atom": 87}, "notes_on_the_results": {"notes": ["DFT often gives a metal weak moments that the real one lacks, so this one's may not be real."]}, "run_times": {"relaxation_and_ground_state": ["The learned potential PET-OMat, first guess at the structure, which DFT may not use (6 atoms): 10 s on 4 vCPUs (AMD EPYC).", "r²SCAN single point, 13 runs: from 5 s (6 atoms, 432 k-points, light settings) to 84 s (12 atoms, 200 k-points, spin-polarised, light settings) on 4 vCPUs, summing to 4.2 min.", "r²SCAN single point, 2 runs (12 atoms, spin-polarised): 35 s (240 k-points, light settings) and 55 s (576 k-points) on 16 vCPUs.", "r²SCAN relaxation, 2 runs (6 atoms, 7 steps): 15 s (525 k-points) and 16 s (480 k-points) on 4 vCPUs (Intel Xeon 6975P-C).", "r²SCAN relaxation, 2 runs (12 atoms, spin-polarised): 23 s (576 k-points, 4 steps) and 70 s (240 k-points, 10 steps) on 16 vCPUs.", "r²SCAN single point (12 atoms, 200 k-points, spin-polarised, light settings): 89 s on 16 vCPUs (AMD EPYC).", "r²SCAN single point with band energies (12 atoms, 576 k-points, bands at 382 k-points, spin-polarised): 56 s on 16 vCPUs (AMD EPYC).", "Together these used 1.8 vCPU-hours."]}}